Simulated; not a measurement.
{"property": "capture of carriers at a defect's level", "host": "wurtzite GaN", "formula": "GaN", "space_group": "P6_3mc", "defect": "Mn on a site of Ga next to an interstitial N", "symbol": "Mn_Ga–N_i", "level": "(0/-1)", "series": ["Capture at the levels of Mn_Ga–N_i in wurtzite GaN", "Capture at the (0/-1) level of Mn_Ga in wurtzite GaN, alone and with a neighbouring defect", "Capture at the (0/-1) level of N_i in wurtzite GaN, alone and with a neighbouring defect"], "method": "Every value is calculated by DFT, and not measured, in our plane-wave PAW DFT code. Each is under its method's name: the screened hybrid HSE06; DD-r²SCAN, which is r²SCAN with a share of 1/ε∞ = 0.184 of unscreened exact exchange; the middle-range hybrid HISS; or plain r²SCAN, whose gap is too narrow. The cell has 156 sites, on r²SCAN's lattice, with one mean-value k-point and smooth cutoffs centred on 480 eV (HSE06 and HISS) and 510 eV (DD-r²SCAN and r²SCAN). Each charge's start came from a search of many sites, shapes and spins in r²SCAN and HSE06, on an earlier build. HSE06 relaxed those starts. To find two states that a downhill path joins, one charge's structure is then given the other charge and relaxed. Each method relaxed both states at those spins, and followed each along the line through the minima, with closed shells kept unpolarised. Lower electronic states were searched for at both minima's structures, and not at the other points. The points take a looser SCF tolerance than the default, which moved a test's energy by under 0.2 meV. Where the carrier leaves its orbital on the defect, the difference of the two curves is extended as a straight line. Levels have Kumagai and Oba's correction (Phys. Rev. B 89, 195205), and count from that method's own band edges. The ions beyond the cell are added, as a second vibration that a point charge displaces, to the relaxation energies, Huang–Rhys factors, light, barriers and cross-sections. Cross-sections follow Alkauskas, Yan and Van de Walle (Phys. Rev. B 90, 075202), on each method's anharmonic curves. All take HSE06's electron–phonon coupling with the bands within 26 meV of the edge, uncorrected for the cell's charge, and a point charge's Sommerfeld factor at HSE06's harmonic mean mass. That analysis is by our own code. There is no spin–orbit coupling, dispersion term, vibrational entropy or narrowing of the gap by vibrations.", "lab_check": {"result": "This kind missed most of the marks that were set before it was compared with measurements. Only its levels passed. The figures are HSE06's, mostly for Si, Ge and GaN, and no gate oxide or silicon nitride was checked.", "levels": "Passed in HSE06 and DD-r²SCAN, and missed in the other two. 55 of 57 were found, and missed by 0.13 eV on average (10% of the gap), and by up to 0.67. DD-r²SCAN's missed by 0.13, HISS's by 0.18 and r²SCAN's by 0.28. Differences within a host missed by 0.14 eV, which is 90% of their mean size, though those over 0.2 eV had the right sign in 93% of pairs. The only three in oxides (Ga₂O₃ and ZnO) were all about 0.4 eV too shallow (34 to 71% of their depth). HSE06's gaps of GaN and AlN are 8% too narrow, and the other hybrids' 5 to 16% too wide. Oxides' gaps may be further off.", "relaxation_energies": "Missed. 20 were too large by 0.17 eV on average (53% of the measured mean), as an offset and not a factor, and the other hybrids' were larger still. In GaN about 0.07 eV of that comes from how the measured ones are defined. Changes within a host were good to 28%, and those over 0.1 eV had the right sign in 96% of pairs. Ten phonon energies were 37% too low, largely as they leave out the ions beyond the cell.", "light": "Missed. All 16 energies were too low, by 0.45 eV on average (17%; DD-r²SCAN's missed by 12% and HISS's by 11%) and by up to 1.3 in ZnO, though changes over 0.2 eV within a host all had the right sign. Ten widths in GaN were within 11% on average, but their order was unreliable.", "cross_sections": "Missed badly. 30 of 44 got a value. The 16 that release under three times their relaxation energy were off by a median factor of 10, and by up to 10⁵. The other 14 were off by a median factor of about 6,000, and by up to 10¹⁰ or more, nearly all too low, as were all 7 at attractive centres.", "barriers": "Missed. The cross-sections' own had a value for only 11, which missed by 0.02 eV on average, or as much as their size. Of the 16 classical barriers on the curves, 8 were under 0.1 eV, and the rest were 0.12 to 2.3 eV. So a high barrier or a small cross-section here doesn't show that the real capture is slow."}, "known_error": "A random sample, of 69 levels of 25 defects, was repeated in HSE06 in a cell about twice as large, at one k-point. In gaps over 2 eV the levels moved by 0.3% of the gap on average, the relaxation energies by 1.5% of their mean and the barriers by 5% of theirs. In narrower gaps those were 1.3%, 7% and 27%, the last mostly in a few cases. Cross-sections typically moved under twofold, but at worst by over 10⁵ (in Ge). By the later, fuller set of those repeats, about one in nine distances between the minima, and one in seven Huang–Rhys factors, moved by 10% or more. Searching 26 crossings in all coordinates changed their barriers by about 20% of their mean, and lowered 5 by over 0.1 eV. In a small cell, VASP's HSE06 repeated 172 sums of the two relaxation energies to 0.3% of their mean in the wider gaps, and to 0.5% in the narrower. In one more it ended in another electronic state, and was 55% higher. A barrier that rests on an extended curve is rough. Searching 61 defects again, with three times the random moves, found a lower state at 7 of their 183 stable charges (4%).", "definitions": "Q is the mass-weighted distance along the straight line from the higher charge's minimum (x = 0) to the lower's (x = 1). A charge's relaxation energy is its energy at the other's structure above its own minimum. Its phonon energy is from the cell's curvature along Q about that minimum, and its Huang–Rhys factor counts the phonons in its relaxation. A barrier on the curves is the least classical energy at which the two states meet, with the carrier at its band's edge. Tunnelling or a crossing off the line can make a real activation energy far lower, and a repulsive centre's field adds to it. Marcus's is (released − λ)²/4λ, for the mean relaxation energy λ, where the two are within twofold. A capture is inverted if it releases more than the final charge's relaxation energy. Light's energies are vertical ones, between the level and that band's edge. They're given where they lie in the gap and both charges keep the carrier on the defect, and don't show that it glows. A width is at half height, for a Gaussian. It takes one vibration along the line for all those in the cell, and so is narrower than they would give wherever soft and stiff ones both take part. A cross-section is for direct capture by many phonons alone, into one final structure, and is the coefficient over √(3kT/m), with the density-of-states mass. It leaves out capture through excited or hydrogen-like states, other vibrations, Auger capture and light, so a real one can be far larger. The carrier is taken to be in its band, though many oxides trap holes by themselves. A host's atom between the sites, with an empty site beside it, has sometimes just swung aside by about 1 Å, with its bonds whole. A small v is a vacancy.", "notes_with_values_in_HSE06_unless_they_name_another_method": ["Some of these results are doubtful; see the notes after them."], "band_gap_eV": {"HSE06": 3.21, "DD-r²SCAN": 3.69, "HISS": 4.06, "r²SCAN": 2.36}, "level_above_valence_band_eV": {"HSE06": 2.36, "DD-r²SCAN": 2.61, "HISS": 2.75, "r²SCAN": 1.87}, "distance_between_the_minima_u½Å": {"HSE06": 3.56, "DD-r²SCAN": 3.53, "HISS": 3.45, "r²SCAN": 3.54}, "longest_move_of_an_atom_Å": {"HSE06": 0.59, "DD-r²SCAN": 0.58, "HISS": 0.57, "r²SCAN": 0.59}, "part_of_each_relaxation_energy_from_ions_beyond_the_cell_eV": 0.14, "states": [{"charge": 0, "net_spin_μB": 3, "structure_in_HSE06": "One Mn lies on a 4-fold site of Ga, with 5 N at 1.83 to 2.06 Å. One N lies 0.77 Å from a 4-fold site of N, with 1 N at 1.29 Å, 1 Mn at 1.83 Å and 1 Ga at 1.87 Å. Those two atoms are 1.83 Å apart. Of the host's other atoms, these have drawn apart: Ga–N from 1.95 to 2.88 Å.", "relaxation_energy_eV": {"HSE06": 1.15, "DD-r²SCAN": 1.18, "HISS": 1.24, "r²SCAN": 0.94}, "phonon_energy_meV": {"HSE06": 34, "DD-r²SCAN": 34, "HISS": 35, "r²SCAN": 34}, "Huang_Rhys_factor": {"HSE06": 31.0, "DD-r²SCAN": 32.0, "HISS": 33.0, "r²SCAN": 25.0}}, {"charge": -1, "net_spin_μB": 4, "structure_in_HSE06": "One Mn lies on a 4-fold site of Ga, with 5 N at 1.91 to 2.12 Å. One N lies 0.76 Å from a 4-fold site of N, with 1 N at 1.40 Å, 2 Ga at 1.85 to 2.02 Å and 1 Mn at 1.91 Å. Those two atoms are 1.91 Å apart. Of the host's other atoms, these have drawn apart: N–Ga from 1.95 to 2.91 Å.", "relaxation_energy_eV": {"HSE06": 0.84, "DD-r²SCAN": 0.88, "HISS": 0.89, "r²SCAN": 0.74}, "phonon_energy_meV": {"HSE06": 45, "DD-r²SCAN": 45, "HISS": 46, "r²SCAN": 44}, "Huang_Rhys_factor": {"HSE06": 17.0, "DD-r²SCAN": 18.0, "HISS": 18.0, "r²SCAN": 15.0}}], "electron_capture": {"reaction": "Mn_Ga–N_i(0) + e⁻ → Mn_Ga–N_i(-1)", "centre": "neutral", "energy_released_eV": {"HSE06": 0.86, "DD-r²SCAN": 1.08, "HISS": 1.3, "r²SCAN": 0.5}, "barrier_on_the_curves_eV": {"HSE06": 0.0, "DD-r²SCAN": 0.06, "HISS": "not found, as the level stops moving", "r²SCAN": 0.08}, "Marcus's_barrier_eV": {"HSE06": 0.0, "DD-r²SCAN": 0.0, "HISS": 0.01, "r²SCAN": 0.03}, "emitted_light_eV": {"DD-r²SCAN": 0.2, "HISS": 0.41}, "absorbed_light_that_frees_the_carrier_eV": {"HSE06": 2.01, "DD-r²SCAN": 2.26, "HISS": 2.55, "r²SCAN": 1.44}, "direct_multiphonon_cross_section_at_300_K_cm²": {"HSE06": 1.6e-14, "DD-r²SCAN": 3.4e-15, "r²SCAN": 1.8e-15}, "its_range_among_the_hybrids_in_decades": 0.7, "in_HSE06": {"coupling_eV_per_u½Å": 0.026, "coupling_taken_at": "Mn_Ga–N_i(-1)", "Sommerfeld_factor_at_300_K": 1.0, "coefficient_at_300_K_cm³_per_s": 4.2e-07, "cross_section_cm²": {"150 K": 2.5e-14, "450 K": 1.2e-14}, "its_activation_energy_near_300_K_eV": -0.02}}, "hole_capture": {"reaction": "Mn_Ga–N_i(-1) + h⁺ → Mn_Ga–N_i(0)", "centre": "attractive", "energy_released_eV": {"HSE06": 2.36, "DD-r²SCAN": 2.61, "HISS": 2.75, "r²SCAN": 1.87}, "barrier_rests_on_an_extended_curve_in": "HSE06, DD-r²SCAN and r²SCAN", "barrier_on_the_curves_eV": {"DD-r²SCAN": "1.0 to 1.7, by where the extension begins"}, "Marcus's_barrier_eV": {"HSE06": 0.47, "DD-r²SCAN": 0.6, "HISS": 0.67, "r²SCAN": 0.31}, "emitted_light_eV": {"HSE06": 1.21, "DD-r²SCAN": 1.43, "HISS": 1.51, "r²SCAN": 0.92}, "its_width_at_0_K_eV": {"HSE06": 0.41, "DD-r²SCAN": 0.42, "HISS": 0.44}, "absorbed_light_that_frees_the_carrier_eV": {"HSE06": 3.19, "DD-r²SCAN": 3.49, "HISS": 3.65}, "doubts_on_the_cross_section": "An attractive centre often captures much faster through its hydrogen-like states.", "direct_multiphonon_cross_section_at_300_K_cm²": {"HSE06": 6.2e-20, "HISS": 1.6e-22, "r²SCAN": 1.5e-17}, "its_range_among_the_hybrids_in_decades": 2.6, "in_HSE06": {"coupling_eV_per_u½Å": 0.0077, "coupling_taken_at": "Mn_Ga–N_i(0)", "Sommerfeld_factor_at_300_K": 12.0, "coefficient_at_300_K_cm³_per_s": 6.3e-13, "cross_section_cm²": {"150 K": 4.4e-20, "450 K": 1.6e-19}, "its_activation_energy_near_300_K_eV": 0.04}}, "agreement_between_methods": {"the_level_lies": {"in the gap's upper half": "HSE06, DD-r²SCAN, HISS and r²SCAN"}, "the_lower_barrier_on_the_curves_is": {"the electron's": "HSE06 and r²SCAN"}, "the_electron's_capture_is": {"inverted": "HSE06, DD-r²SCAN and HISS", "not inverted": "r²SCAN"}, "the_hole's_capture_is": {"inverted": "HSE06, DD-r²SCAN, HISS and r²SCAN"}, "range_of_λ_among_the_hybrids_as_percent_of_its_mean": 7}, "atoms_in_HSE06": {"orbital_that_takes_the_carrier": "By Löwdin's projections at x = 0.4 and one k-point, which can make like atoms differ, it has 51% on N1 (mostly p) and 20% on N2 (mostly p), and 2% on the half of the atoms that is furthest from the defect.", "bonds_and_near_distances_that_change_most_Å_from_0_to_-1": ["Ga2–N1 2.691 → 2.020", "N2–Mn1 2.048 → 1.913", "N1–N2 1.294 → 1.405", "Ga3–N2 1.944 → 1.852", "N1–Mn1 1.826 → 1.914", "Ga2–N2 1.965 → 2.025"], "columns": "atom | place at x = 0, in Å from the defect's middle | move to x = 1, in Å | moments at x = 0 and 1, in μB | Bader charges likewise", "nearest_atoms": ["Mn1 | 0.34 -0.84 0.10 | -0.05 0.03 -0.09 | 3.73 3.79 | 1.48 1.46", "N1 | -0.34 0.84 -0.10 | -0.07 -0.01 -0.59 | -0.57 -0.08 | -0.68 -1.05", "N2 | 0.76 0.96 -0.77 | 0.23 -0.14 0.08 | -0.26 -0.08 | -0.91 -1.05", "Ga1 | -1.65 2.12 0.28 | 0.14 -0.10 -0.08 | -0.03 0.00 | 1.69 1.68", "N3 | 1.97 -1.80 -0.53 | 0.00 -0.01 0.00 | 0.05 0.04 | -1.70 -1.69", "N4 | -1.38 -1.77 -0.54 | -0.02 -0.04 0.01 | 0.06 0.04 | -1.69 -1.69", "N5 | 0.30 -0.81 2.16 | -0.01 0.02 -0.03 | 0.06 0.07 | -1.69 -1.71", "Ga2 | 0.37 1.03 -2.69 | -0.08 -0.04 0.12 | -0.04 0.01 | 1.70 1.76", "Ga3 | 2.10 2.04 0.15 | 0.00 -0.02 0.06 | -0.04 0.00 | 1.69 1.68"]}, "curves_in_HSE06": {"columns": "x | Q in u½Å | the cell's energy in eV above its own minimum, of Mn_Ga–N_i(0) | of Mn_Ga–N_i(-1). Brackets mark a point that the curve leaves out, as one charge's electrons are changing their state there or before it, and a dash one that wasn't obtained.", "points": ["-0.97 | -3.47 | 2.576 | (2.898)", "-0.73 | -2.60 | 1.402 | 1.864", "-0.51 | -1.80 | 0.623 | 1.225", "-0.32 | -1.16 | 0.234 | 0.920", "0.00 | 0.00 | 0.000 | 0.695", "0.20 | 0.71 | 0.058 | 0.618", "0.40 | 1.42 | 0.196 | 0.492", "0.60 | 2.14 | 0.387 | 0.299", "0.80 | 2.85 | 0.642 | 0.098", "1.00 | 3.56 | 1.006 | 0.000", "1.25 | 4.47 | (1.622) | 0.255", "1.38 | 4.91 | – | 0.631", "1.53 | 5.46 | – | 1.445", "1.68 | 5.97 | – | 2.659"]}, "host_crystal": {"primitive_cell_Å": ["3.1839 0.0000 0.0000", "-1.5920 2.7574 0.0000", "0.0000 0.0000 5.1846"], "supercell_matrix": [[3, -1, 1], [-2, -3, 2], [1, -2, -2]], "nearest_image_Å": 12.6, "means_over_directions_in_r²SCAN": {"optical_permittivity": 5.43, "static_permittivity": 9.95, "mean_longitudinal_optical_phonon_meV": 91}, "masses_of_one_band_and_valley_in_HSE06": {"electron": {"density_of_states": 0.2, "harmonic_mean": 0.2}, "hole": {"density_of_states": 1.4, "harmonic_mean": 0.51}}}, "notes_on_the_results": {"notes_with_values_in_HSE06_unless_they_name_another_method": ["This Mn_Ga–N_i(0) lies 0.03 eV above the lowest that was found at that charge. The level between the two charges' lowest states is at 2.39 eV from the valence band's edge.", "Mn_Ga–N_i(0) has opposed moments, and may be a broken-symmetry stand-in for its true spin state.", "In DD-r²SCAN the range of the hole's barrier includes an extension from a point at which two orbitals seem to mix, which tends to be too high.", "In HISS the level stops moving along the line before it reaches the conduction band. An excited state, which an extended curve may follow, or other motions could still take it there, so this doesn't show that electrons are captured slowly.", "In r²SCAN the carrier changes its orbital on the defect between the minima. The curves keep to one orbital, so barriers beyond that change are less sure."]}, "run_times": ["HSE06 relaxation and search for lower electronic states in our DFT code, 3 runs (157 atoms): 27 to 34 s each on one H100.", "HSE06 in our DFT code: both charges' relaxations, the points of both curves, and the searches for lower electronic states (157 atoms): 233 s on one H100.", "HSE06 relaxation of the perfect supercell, and band edges in the primitive cell, in our DFT code (156 atoms): 19 s on one H200.", "HSE06 electron–phonon couplings with the band edges in our DFT code (157 atoms): 175 s on one H100.", "DD-r²SCAN in our DFT code: both charges' relaxations, the points of both curves, and the searches for lower electronic states (157 atoms): 261 s on one H100.", "DD-r²SCAN relaxation of the perfect supercell, and band edges in the primitive cell, in our DFT code (156 atoms): 17 s on one H200.", "HISS in our DFT code: both charges' relaxations, the points of both curves, and the searches for lower electronic states (157 atoms): 294 s on one H100.", "HISS relaxation of the perfect supercell, and band edges in the primitive cell, in our DFT code (156 atoms): 28 s on one H200.", "r²SCAN in our DFT code: both charges' relaxations, the points of both curves, and the searches for lower electronic states (157 atoms): 1,372 s on 32 vCPUs (AMD EPYC 9755).", "r²SCAN relaxation of the perfect supercell, and band edges in the primitive cell, in our DFT code (156 atoms): 12 s on one H200."]}